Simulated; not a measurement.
{"formula": "Zr3Ta3FeGa2", "space_group": "P-62m", "property": "magnetic ground state among collinear orders", "method": {"name": "r²SCAN", "program": "dft", "known_error": "On metals of V to Ni other than oxides and halides in our tests, it told rightly whether a magnet has a net moment or is an antiferromagnet in 82 of 96, made strong magnets' net moments 14% too large on average, and gave moments to 13 of 22 that have no magnetic order. Its competing phases and elements may have used any of our builds. Put on one zero, their energies agreed within 0.13 meV per atom in nine of ten, but about one magnetic run in fifty ended in another state."}, "notes": ["The values leave out spin–orbit coupling.", "r²SCAN puts the magnetic metals Cr, Fe and Co too low in energy beside many of their compounds, so one that has been made can seem unstable, most of all where that element is among its competing phases."], "structure": {"cell": {"a": 7.544, "c": 3.311}, "sites": [["Zr", "3f", 0.405, 0, 0], ["Ta", "3g", 0.7563, 0, 0.5], ["Fe", "1a", 0, 0, 0], ["Ga", "2d", "1/3", "2/3", 0.5]], "relaxed_in": "r²SCAN", "starting_structure": "a calculated one from the Open Quantum Materials Database"}, "values": {"magnetic_order": "none", "kind_of_order_is_decided_in_this_method": true, "net_moment_μB_per_formula_unit": 0.0}, "ground_state": {"method": "r²SCAN", "program": "dft", "energy_above_hull_meV_per_atom": 70}, "notes_on_the_results": {"notes": ["No lower state came from starting with parallel or opposed spins. The first, coarse run had moments, which died in the relaxation."]}}